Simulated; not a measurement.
{"formula": "SrFeAlO4", "space_group": "I-4", "property": "magnetocrystalline anisotropy and orbital moments", "method": {"name": "r²SCAN with spin–orbit coupling, in the projected form, by second variation", "program": "dft", "known_error": "On insulators with first-row d³ or high-spin d⁵ ions in our tests, it missed the measured anisotropy by up to 0.35 meV per magnetic atom. On eight of those in the DFT code, second variation missed by up to 0.13 meV, which was half of that crystal's measured value, and gave the wrong sign for one with a tiny anisotropy. r²SCAN has no unique form for spins that can tilt. On 60 random magnets with small cells, in the DFT code but with older PAW data and coarser k-meshes, the spin–orbit part in its multicollinear form, which we trust less, differed from the projected form's by a median of 21%, and had the other sign for 6. In the projected form, second variation came within 10% of self-consistent runs for 56 of the 58 of those that had both."}, "notes": ["In the calculated order, spins are opposed in half of the Fe–Fe pairs at 5.26 Å and in all at 5.36 Å. The real crystal's pattern can be another.", "The anisotropy is for 0 K, and includes the dipolar energy. We haven't tested the orbital moments against measurements.", "The remaining notes are on the crystal's structure and ground state.", "In our tests on oxides, the gap in r²SCAN with a U missed measured ones by 0.5 eV on average, and was about as often too wide as too narrow.", "r²SCAN+U can choose the wrong magnetic order, or give one to a crystal that really has none."], "values": {"anisotropy_constant_MJ_per_m3": 0.057, "anisotropy_energy_meV_per_magnetic_atom": 0.037, "easy_axis": "[110]", "hard_axis": "c", "direction_is_clear_of_the_known_error": false, "orbital_moments_μB": {"spins along [110]": {"Fe": 0.015}, "spins along [1 −1 0]": {"Fe": 0.015}}}, "structure": {"cell": {"a": 5.365, "c": 7.281}, "sites": [["Sr", "2a", 0, 0, 0], ["Fe", "2c", 0, 0.5, 0.25], ["Al", "2b", 0, 0, 0.5], ["O", "8g", 0.152, 0.2333, 0.3708]], "relaxed_in": "r²SCAN+U (U = 2.5 eV on Fe)", "starting_structure": "a calculated one from the Alexandria database"}, "ground_state": {"method": "r²SCAN+U", "program": "dft", "energy_above_hull_meV_per_atom": 108, "magnetic_order": "antiferromagnetic"}, "notes_on_the_results": {"notes": ["Spin–orbit coupling is added to the collinear state by second variation. In r²SCAN the spin moments within atomic spheres are Fe ±3.63, O ±0.17 μB. This calculation leaves out the U, so its moments and gap differ from the ground state's. Without spin–orbit coupling, and on a rough k-mesh, the gap is about 2.3 eV.", "The easiest direction comes out as [110]. Spins along [1 −1 0] cost 0.0374 meV per magnetic atom more, and along c, the hardest, 0.1263. The barrier between the first two is K = 0.057 MJ/m³. K is less than semilocal functionals usually miss by in an insulator, so which direction is easier isn't settled. The order has less symmetry than the crystal, and this is for the domain whose spins are reversed by the shortest step along [1 −1 1] and kept by that along [111].", "In meV per magnetic atom, the energy along [1 −1 0] less that along [110] is made of −0.0026 from spin–orbit coupling in second variation and +0.0400 from the dipolar fields between the atoms (without a sample's shape). Half the change in each element's spin–orbit energy is Sr +0.0000, Fe −0.0024, Al +0.0000, O −0.0002. That splits what two elements cause together equally between them, and would add up to the first part if second order were exact.", "Orbital moments are means over a site's atoms, projected on orthogonalised (Löwdin) atomic orbitals, in second variation, and positive where parallel to the atom's spin.", "The dipolar part is summed over the spin density of the run without spin–orbit coupling. It leaves out each atom's field on itself, taking an atom to be all the points that lie nearest to it. With touching spheres as the atoms, it would be +0.0399 meV per magnetic atom, in place of +0.0400.", "In its projected form, r²SCAN sees the spin density only along the direction that is being tested, so a tilt of the spins away from that direction has no exchange field.", "The finest k-mesh has 384 points, with a smearing of 0.05 eV. The directions are compared by their free energies at that smearing. The PAW data and the cutoff, of 594 eV, are the defaults of the DFT code."]}, "run_times": {"this_property": ["r²SCAN single point (14 atoms, 48 k-points, spin-polarised): 39 s on 4 vCPUs (Intel Xeon).", "NumPy and SciPy, dipolar sum over the spin density: 15 s on 4 vCPUs (Intel Xeon).", "r²SCAN single point with force-theorem magnetic anisotropy, continued from the converged state (14 atoms, 48 k-points, 384-point k-mesh for the non-self-consistent bands, spin-polarised): 6.5 min on 4 vCPUs (Intel Xeon).", "Together these used 29 vCPU-minutes."]}}